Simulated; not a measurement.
{"formula": "NaSn3SbTe5", "space_group": "R3m", "property": "spin–orbit splittings at the band edges", "method": {"name": "r²SCAN with spin–orbit coupling", "program": "dft", "known_error": "In our tests on 11 semiconductors with no atom heavier than tellurium, r²SCAN's split-off energies were typically 5% under the measured ones (in Carrier and Wei, arXiv:cond-mat/0403409), while its gaps are usually too narrow, and its spin splittings have had only one test against measurement (Sakano et al., arXiv:1205.3005)."}, "notes": ["The bands, and so the gap, were made self-consistent with spin–orbit coupling, with no atom moved.", "The remaining notes are on the crystal's structure and ground state.", "Without spin–orbit coupling, a narrow gap in r²SCAN+rVV10 of a compound of Sb, Te, Hg or Tl can be too wide as well as too narrow.", "With spin–orbit coupling a gap in r²SCAN+rVV10 is usually too narrow, so it needn't be nearer the real one than the gap without."], "values": {"r²SCAN_gap_without_the_coupling_eV": 0.2, "r²SCAN_gap_with_the_coupling_eV": 0.0}, "structure": {"cell": {"a": 4.427, "c": 56.178}, "sites": [["Na", "3a", 0, 0, 0], ["Sn", "3a", 0, 0, 0.1985], ["Sn", "3a", 0, 0, 0.3974], ["Sn", "3a", 0, 0, 0.7977], ["Sb", "3a", 0, 0, 0.5999], ["Te", "3a", 0, 0, 0.1017], ["Te", "3a", 0, 0, 0.2977], ["Te", "3a", 0, 0, 0.5021], ["Te", "3a", 0, 0, 0.7014], ["Te", "3a", 0, 0, 0.9022]], "relaxed_in": "r²SCAN+rVV10", "starting_structure": "a calculated one, made by putting other elements into a structure from the Materials Project or the Crystallography Open Database and relaxing it with the learned potential PET-OMat"}, "ground_state": {"method": "r²SCAN+rVV10", "program": "dft", "energy_above_hull_meV_per_atom": 2, "magnetic_order": "none"}, "notes_on_the_results": {"notes": ["With the coupling any gap is under 0.05 eV in this functional, so there are no band edges to tell of.", "HSE06 with the coupling keeps a gap, of 0.05 eV."]}, "run_times": {"this_property": ["r²SCAN single point, 2 runs (10 atoms): 5 s (25 k-points) and 22 s (169 k-points) on 4 vCPUs.", "r²SCAN single point with band energies, 3 runs (10 atoms, 100 k-points): from 15 s (bands at 3 k-points) to 29 s (bands at 58 k-points) on 4 vCPUs (Intel Xeon), summing to 69 s.", "r²SCAN+SOC single point with band energies (10 atoms, 64 k-points, with a search for the band edges over many further k-points): 58 s on 16 vCPUs (Intel Xeon).", "Together these used 22 vCPU-minutes."]}}